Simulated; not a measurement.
{"formula": "BaSb2O4", "space_group": "C2/m", "property": "band gap under pressure", "method": {"name": "r²SCAN+rVV10, from cells of slightly less and more volume with the shape and atoms relaxed, at 0 K", "program": "dft", "known_error": "In our tests of r²SCAN on nine mostly stiff crystals without moments, the gap's dE/d ln V was on average 1.0 eV from the measured one and its dE/dP 7 meV per GPa, though a soft crystal's error per GPa can be many times that."}, "notes": ["Its molecules, chains or layers are only weakly bound to one another, so the modulus, and any slope per GPa, is rough.", "The slopes leave out spin–orbit coupling, which can change them.", "The remaining notes are on the crystal's structure and ground state.", "The gap in r²SCAN+rVV10 is typically 20 to 30% too narrow, by our tests."], "caution": "Some of these results are doubtful; see the notes after them.", "values": {"gap_slope_with_pressure_meV_per_GPa": null, "gap_slope_with_log_volume_eV": null, "least_direct_gap_slope_with_log_volume_eV": null, "hydrostatic_bulk_modulus_GPa": 20.2}, "structure": {"cell": {"a": 19.616, "b": 4.231, "c": 7, "beta": 95.86}, "sites": [["Ba", "4i", 0.2485, 0, 0.2486], ["Sb", "4i", 0.0901, 0, 0.7978], ["Sb", "4i", 0.4104, 0, 0.5788], ["O", "4i", 0.0959, 0, 0.5105], ["O", "4i", 0.185, 0, 0.8947], ["O", "4i", 0.3153, 0, 0.6173], ["O", "4i", 0.398, 0, 0.2879]], "relaxed_in": "r²SCAN+rVV10", "starting_structure": "a guess, made by putting other elements into another crystal's structure, and relaxing or resizing it with learned potentials"}, "ground_state": {"method": "r²SCAN+rVV10", "program": "dft", "energy_above_hull_meV_per_atom": 7, "band_gap_eV": 3.27, "band_gap_with_spin_orbit_eV": 3.27, "magnetic_order": "none"}, "notes_on_the_results": {"notes": ["With 2% less and more volume (steps of 0.02 in ln V), and the shape and atoms relaxed, the pressure changes by +0.42 and −0.39 GPa, which is a bulk modulus of 20.2 GPa. Each 1% of volume changes a by 0.36%, b by 0.05% and c by 0.61%, and the angles too.", "The r²SCAN+rVV10 gap changes by −11 meV when squeezed and by +27 meV when stretched. Those make no single slope. The squeezed side alone gives a dE/d ln V of 0.56 eV and the stretched side 1.37, and neither counts as a result.", "The least direct gap changes by −33 meV when squeezed and by +42 meV when stretched. Those make no single slope. The squeezed side alone gives a dE/d ln V of 1.64 eV and the stretched side 2.09, and neither counts as a result."]}, "run_times": {"this_property": ["r²SCAN+rVV10 relaxation in a fixed cell, 9 runs (14 atoms, 144 k-points): from 10 s (1 step) to 28 s (6 steps) on 16 vCPUs (AMD EPYC), summing to 3.0 min.", "r²SCAN+rVV10 single point with band energies, 3 runs (14 atoms, 36 k-points, bands at 45 k-points): 7 to 9 s each on 16 vCPUs (AMD EPYC), summing to 23 s.", "Together these used 55 vCPU-minutes."]}}